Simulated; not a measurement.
{"formula": "Mg8Pd2Zn", "space_group": "C2/m", "property": "surface energy and work function", "of": {"face": "(1 0 0)", "terminations": ["Mg, with Zn at 0.35 Å beneath it as cut", "Mg, with Mg at 0.84 Å and MgPd at 1.04 Å beneath it as cut"]}, "method": {"name": "r²SCAN on a slab", "program": "dft", "known_error": "In our r²SCAN tests, work functions were 0.2 eV too low on average and up to 0.7 (37 faces of 16 crystals), and five elements' mean surface energies within 21% of measurement; compounds' are untested."}, "notes": ["The surface stress is rough: in our test on one face of a metal, it went from 0.8 to 1.9 N/m with the mesh and the thickness.", "The cut breaks 20.0 Mg–Mg (3.00 to 3.26 Å), 6.7 Mg–Zn (2.78 Å) and 3.3 Mg–Pd (2.69 Å) bonds per nm², for the two new faces together.", "The slab's two sides differ, so its energy and stress are their means, and any pair of numbers is in the order of the terminations.", "The slab is bare and stoichiometric. A learned potential (PET-OMat) chose its cut and starting positions, from which r²SCAN relaxed it, with its middle held. A reconstruction may have been missed, and no other thickness was tried."], "structure": {"cell": {"a": 15.147, "b": 4.535, "c": 6.609, "beta": 112.72}, "sites": [["Mg", "4i", 0.11, 0, 0.4474], ["Mg", "4i", 0.1702, 0, 0.9313], ["Mg", "4i", 0.3173, 0, 0.7419], ["Mg", "4i", 0.4749, 0, 0.2457], ["Pd", "4i", 0.3144, 0, 0.3291], ["Zn", "2a", 0, 0, 0]], "relaxed_in": "r²SCAN", "starting_structure": "a calculated one from the Alexandria database", "slab": {"atoms": 22, "thickness_A": 14.0, "surface_cell": {"a": 4.54, "b": 6.61, "gamma": 90.0}}}, "values": {"mean_surface_energy_J_per_m2": 0.91, "work_function_eV": [3.69, 3.68], "mean_tensile_surface_stress_averaged_over_directions_N_per_m": 1.0, "outer_atoms_move_out_from_slab_middle_A": [{"Mg": 0.06}, {"Mg": 0.01}]}, "ground_state": {"method": "r²SCAN", "program": "dft", "energy_above_hull_meV_per_atom": 30, "magnetic_order": "none"}, "notes_on_the_results": {"notes": ["Another cut of this face gives 0.96 J/m², as the mean of its two sides.", "Another cut of this face gives 0.99 J/m²."]}, "run_times": {"this_property": ["The learned potential PET-OMat, first guess at the structure, which DFT may not use (11 atoms): 7 s on 4 vCPUs (Intel Xeon).", "The learned potential PET-OMat, screening and relaxations of candidate slabs, 3 runs (at most 112 atoms): from 60 s (1 face) to 13 min (15 faces) on 16 vCPUs (AMD EPYC), summing to 16 min.", "r²SCAN relaxation in a fixed cell, 5 runs (cell with vacuum): from 37 s (44 atoms, 24 k-points, 4 steps) to 73 s (33 atoms, 24 k-points, 4 steps) on 16 vCPUs, summing to 4.4 min.", "r²SCAN single point, 9 runs: from 22 s (11 atoms, 1,080 k-points) to 64 s (44 atoms, 54 k-points, cell with vacuum) on 16 vCPUs (AMD EPYC), summing to 5.9 min.", "Together these used 7.0 vCPU-hours.", "These runs were for 5 cuts of its faces together."]}}